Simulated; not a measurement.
{"formula": "Ba3V2O8", "space_group": "R-3m", "property": "point defect", "of": {"defect": "interstitial H"}, "method": {"name": "r²SCAN supercell at one k-point, searched from several starting structures in PBEsol, corrected for its size, and set against HSE06's band edges", "program": "VASP 6.6.1, with our DFT code for the band edges and the permittivity, and pydefect 0.10.1 for the correction", "known_error": "This sort of defect wasn't checked systematically, but donors' levels deeper than 0.1 eV were 0.4 eV from measured ones on average, and anion vacancies' 0.6 eV; formation energies were 0.5 eV off for Schottky and Frenkel pairs, nearly all in halides, and a like calculation of neutral oxygen vacancies was 0.8 eV off."}, "notes": ["Charges from +1 to −3 were calculated, in a supercell of 52 atoms whose images lie 9.8 Å apart. There, at one mean-value k-point, away from Γ, VASP relaxed 16 defect structures with PBEsol, and then, with r²SCAN, the best at each charge that the defect held. A relaxation stops, often at its first step in the second functional, once it is predicted to gain under 4 meV more in the first or 8 meV in the second, and that gain is counted. One that runs out of steps may have up to 50 meV left. The size correction (after Kumagai and Oba) uses a static permittivity of 10 to 24 by axis.", "A charge more negative than −1 would be unusual for this defect, and isn't counted. Its last electrons may be trapped on the host's atoms beside it. Whether a charge more negative than −1 is stable isn't known, since that turns on an energy that this method can't give.", "Only its likeliest places were calculated, so a lower one may have been missed. Only the nearest neighbours are listed, so longer bonds may be left out. In such a compound of V, HSE06's gap may be too wide as well as too narrow, and the levels' depths err with it. The edges' error also passes into the formation energies of charged states, and of those with a shallow or localised carrier.", "The remaining notes are on the crystal's structure and ground state.", "In our tests on thirteen oxides of pentavalent V, the gap in r²SCAN was from 13% narrower than the measured one to 30% wider, and more often wider."], "caution": "Some of these results are doubtful; see the notes after them.", "values": {"host_band_gap_eV": 5.38, "stable_charges": [1, 0, -1], "further_charges_may_be_stable": true, "transition_levels": [{"charges": "+1/0", "above_valence_band_eV": 4.08, "below_conduction_band_eV": 1.3}, {"charges": "0/-1", "above_valence_band_eV": 4.48, "below_conduction_band_eV": 0.9}], "formation_energy_with_fermi_level_at_valence_band_top_eV": {"+1": -2.22, "0": 1.87, "-1": 6.35}, "formation_energy_with_fermi_level_in_mid_gap_eV": 0.47, "growth_for_these_energies": {"favours_the_defect": "most", "chemical_potentials_from_elements_at_0_K_eV": {"H": -0.71}, "in_equilibrium_with": ["H₂ gas at 1000 K and 1 bar"]}, "unpaired_electrons": {"+1": 0, "0": 1, "-1": 0}, "capture_of_a_carrier": {"charge_before": 0, "captures": "hole", "zero_phonon_line_eV": 4.08, "relaxation_energy_eV": 1.12, "mean_phonon_energy_meV": 79, "huang_rhys_factor": 14.2, "classical_barrier_to_nonradiative_capture_eV": 1.96, "emission_peak_if_radiative_eV": 2.96, "emission_width_at_300_K_eV": 0.73}}, "structure": {"cell": {"a": 5.79, "c": 21.344}, "sites": [["Ba", "3a", 0, 0, 0], ["Ba", "6c", 0, 0, 0.2051], ["V", "6c", 0, 0, 0.4072], ["O", "6c", 0, 0, 0.3276], ["O", "18h", 0.161, 0.839, 0.5657]], "relaxed_in": "r²SCAN", "starting_structure": "a measured one from the Crystallography Open Database"}, "ground_state": {"method": "r²SCAN", "program": "our DFT code", "energy_above_hull_meV_per_atom": 0, "magnetic_order": "none"}, "notes_on_the_results": {"notes": ["Aligned by the mean electrostatic potential, HSE06's valence-band top lies 0.71 eV below r²SCAN's, and its conduction-band bottom 0.54 eV above r²SCAN's, whose gap is 4.14 eV with the supercell's settings. Unless it is said below, a deep level stays put while those edges move, so its depth changes by that edge's shift.", "At a charge of +1, it has 1 O at 1.10 Å. At a charge of 0, with one unpaired electron and 94% of the atoms' spin on one V, it has 1 O at 1.04 Å. At a charge of −1, it has 1 V at 1.92 Å, 1 O at 2.33 Å and 1 Ba at 2.66 Å, and 2 O atoms have moved 0.6 to 0.7 Å away from it. At a charge of −2, with one unpaired electron and 83% of the atoms' spin on one V, it has 2 V at 1.92 to 2.71 Å and 1 Ba at 2.73 Å, and 2 O atoms have moved 0.7 Å away from it.", "At a charge of 0 the defect can capture a hole from the valence-band top, which frees 4.08 eV. The atoms then move, by 2.9 amu^½ Å in mass-weighted distance, and give 1.12 eV to phonons, so the emission peaks at 2.96 eV. Of that relaxation, 0.38 eV is the correction for the cell's size, mostly for the ions' polarisation beyond it. The motion and its forces are only those within the cell. By the forces that set off that motion, the phonons' mean energy is 79 meV, and so the Huang–Rhys factor is 14. That makes the band 0.70 eV wide at half its height in the cold, and 0.73 eV at 300 K. The two states' parabolas cross 2.0 eV up, which is the classical barrier to capture without light. Any error in HSE06's gap passes into these energies. Stiff modes rule the phonons' mean energy, so the Huang–Rhys factor is a lower bound. The hole is taken from its band's edge, though by this method it first traps itself in this crystal, by 0.68 eV, which would lower the zero-phonon line by as much. In our tests in GaN, this method's emission peaks were 0.15 to 0.9 eV too low.", "These numbers aren't settled, and are only for information. With the Fermi level at the valence-band top, the formation energy came out at 11.34 eV at a charge of −2. Counted from the valence-band top, the runs put the level (−1/−2) at 4.99 eV.", "H₂ is taken as no richer than at 1000 K and 1 bar, and all else is at 0 K. Steam and hydrogen's other gaseous compounds are counted only as solids at 0 K, so in a crystal that hydrogen reduces easily the true formation energy is higher. With the Fermi level less than 2.22 eV above the valence-band top its energy is below zero, so it would form until it had pushed the Fermi level back."]}, "run_times": {"this_property": ["Our DFT code, r²SCAN single point (13 atoms, 4×4×4 k-mesh): 16 s on 4 vCPUs (Intel Xeon Platinum 8488C).", "Our DFT code, HSE06 single point with band energies (13 atoms, 25 k-points, bands at 3 k-points): 24 s on 16 vCPUs (AMD EPYC).", "Our DFT code, r²SCAN single point with band energies (13 atoms, 108 k-points, bands at 4 k-points): 6 s on 4 vCPUs (AMD EPYC).", "Our DFT code, r²SCAN DFPT Γ-point phonons, permittivity and Born charges with their ground state (13 atoms, 4×4×4 k-mesh, 4×4×4 k-mesh for the density and further k-points of its own for the field's response): 41 s on 4 vCPUs (AMD EPYC 9R45).", "pydefect, finite-size charge corrections, 19 runs: 2 to 3 s each on 4 vCPUs (Intel Xeon), summing to 40 s.", "Its runs, timed or not, include those on the perfect crystal, and any on an element, but not those behind its hull of competing phases."]}}